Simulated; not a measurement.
{"formula": "Y5P4O", "space_group": "I4", "property": "plasma frequency and Fermi velocity", "method": {"name": "r²SCAN", "program": "The DFT code and BoltzTraP2 26.3.1", "known_error": "In our tests on 28 metals, its plasma frequencies missed the measured ones by 13% in the median and were mostly too high, most of all in the magnets Fe and FeSn, at 1.7 and 2.6 times the measured."}, "notes": ["BoltzTraP2 interpolated the bands from 395 irreducible k-points. The sums over the Fermi surface are at 300 K, without spin–orbit coupling. The plasma frequency is Drude's, unscreened. All electrons are taken to have one mean free path λ, which isn't calculated. Correlations that make electrons heavier are left out."], "values": {"plasma_frequency_eV": 3.13, "rms_fermi_velocity_1e5_m_per_s": 6.6, "resistivity_times_mean_free_path_1e-16_ohm_m2": 33.9, "lowest_plasma_frequency_eV": 2.88, "highest_plasma_frequency_eV": 3.57, "resistivity_times_mean_free_path_along_best_axis_1e-16_ohm_m2": 26.7, "resistivity_times_mean_free_path_along_worst_axis_1e-16_ohm_m2": 39.1}, "structure": {"cell": {"a": 8.725, "c": 5.623}, "sites": [["Y", "2a", 0, 0, 0], ["Y", "8c", 0.0976, 0.2904, 0.4429], ["P", "8c", 0.0964, 0.2992, 0.9429], ["O", "2a", 0, 0, 0.3929]], "relaxed_in": "r²SCAN", "starting_structure": "a calculated one from the Alexandria database"}, "ground_state": {"method": "r²SCAN", "program": "dft", "energy_above_hull_meV_per_atom": 80, "magnetic_order": "none"}, "notes_on_the_results": {"notes": ["The plasma frequency is 2.88 eV in the ab plane and 3.57 along c, with a root mean square of 3.13. On their own k-mesh, these sums have 0.18 states per eV and atom at the Fermi level.", "The resistivity times λ is 39.1 × 10⁻¹⁶ Ω m² in the ab plane and 26.7 along c, with a harmonic mean of 33.9."]}, "run_times": {"this_property": ["r²SCAN single point with band energies, 5 runs (10 atoms, 256 k-points): from 6 s (bands at 56 k-points) to 19 s (bands at 168 k-points) on 16 vCPUs, summing to 68 s.", "BoltzTraP2, band interpolation and Boltzmann transport, 3 runs (10 atoms, 3 bands): from 3 s (168 irreducible k-points) to 8 s (56 irreducible k-points) on 4 vCPUs (Intel Xeon), summing to 15 s.", "Together these used 19 vCPU-minutes."]}}